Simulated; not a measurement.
{"formula": "Zr2NiIr3Si4", "space_group": "P-4m2", "property": "electric field gradients and quadrupole couplings", "method": {"name": "r²SCAN", "program": "our DFT code", "known_error": "These runs use's own PAW data, which differ from the ground state's."}, "notes": ["The gradients are for atoms at rest. Vzz is the tensor's principal value of largest size. A coupling is the size of eQVzz/h, for the isotope's tabulated quadrupole moment Q (Stone, IAEA, INDC(NDS)-0833, 2021). A site's number counts its element's sites in the structure's order.", "Spin–orbit coupling is left out, which can move the gradients at and beside Ir. In our tests it moved some heavy elements' by next to nothing, and Bi's in Bi₂Se₃ by over half."], "caution": "Some of these results are doubtful; see the notes after them.", "structure": {"cell": {"a": 3.833, "c": 10.382}, "sites": [["Zr", "2g", 0, 0.5, 0.2283], ["Ni", "1a", 0, 0, 0], ["Ir", "1b", 0.5, 0.5, 0], ["Ir", "2g", 0, 0.5, 0.6384], ["Si", "1c", 0.5, 0.5, 0.5], ["Si", "1d", 0, 0, 0.5], ["Si", "2g", 0, 0.5, 0.8643]], "relaxed_in": "r²SCAN", "starting_structure": "a calculated one from the Alexandria database"}, "values": {"sites": {"Zr": {"Vzz_1e21_V_per_m2": 6.62, "asymmetry": 0.07, "isotope": "91Zr", "quadrupole_coupling_size_MHz": 28.2, "highest_NQR_line_MHz": 8.45}, "Ni": {"Vzz_1e21_V_per_m2": -2.38, "asymmetry": 0.0, "isotope": "61Ni", "quadrupole_coupling_size_MHz": 9.33, "highest_NQR_line_MHz": 4.66}, "Ir1": {"Vzz_1e21_V_per_m2": -16.2, "asymmetry": 0.0, "Vzz_axis": "along c", "isotope": "191Ir", "quadrupole_coupling_size_MHz": 319, "highest_NQR_line_MHz": 160}, "Ir2": {"Vzz_1e21_V_per_m2": -10.5, "asymmetry": 0.05, "Vzz_axis": "along c (towards a neighbouring Si)", "isotope": "191Ir", "quadrupole_coupling_size_MHz": 207, "highest_NQR_line_MHz": 104}, "Si1": {"Vzz_1e21_V_per_m2": -1.04, "asymmetry": 0.0}, "Si2": {"Vzz_1e21_V_per_m2": -1.13, "asymmetry": 0.0}, "Si3": {"Vzz_1e21_V_per_m2": 1.93, "asymmetry": 0.71}}}, "ground_state": {"method": "r²SCAN", "program": "our DFT code", "energy_above_hull_meV_per_atom": 48, "magnetic_order": "none"}, "notes_on_the_results": {"notes": ["By Löwdin's projections in our DFT code, Ir1's d orbitals hold 8.09 electrons, and dxy + dx²−y² − (dxz + dyz)/2 − dz² is +0.01, with z along the axis of Vzz; Ir2's d orbitals hold 8.16 electrons, and dxy + dx²−y² − (dxz + dyz)/2 − dz² is +0.07, with z along the axis of Vzz. These counts move charge from anions to cations, so they compare only between sites with like neighbours, and to about 0.03 electron. A positive imbalance makes Vzz more positive, but uneven p orbitals, which aren't counted, often outweigh it.", "The gradient at Ir1 and Ir2 is less sure than the known error says.", "The gradient at Ni is less sure than the known error says. In our repeats of gradients over 0.3 × 10²¹ V/m² that passed our other checks, our DFT code's and VASP's sizes differed by over a quarter at 17 of 48 sites of Ni, against 4% of the sites of most other elements.", "At Zr, Ni, Si1, Si2 and Si3, a coarser mesh of k-points may change the gradient by up to a quarter, or by 0.04 × 10²¹ V/m² where it is small."]}, "run_times": {"this_property": ["Our DFT code, r²SCAN single point with electric field gradients (10 atoms, 2,560 k-points): 93 s on 4 vCPUs (Intel Xeon).", "Our DFT code, r²SCAN single point with electric field gradients on a coarser k-mesh as a check (10 atoms, 1,176 k-points): 73 s on 4 vCPUs (Intel Xeon).", "Our DFT code, r²SCAN single point (10 atoms, 588 k-points): 37 s on 4 vCPUs (AMD EPYC).", "Together these used 14 vCPU-minutes."]}}